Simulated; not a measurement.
{"formula": "Eu3Ni4Ga4", "space_group": "I-43m", "property": "magnetic moments under pressure", "method": {"name": "r²SCAN, from cells of slightly less and more volume with the shape and atoms relaxed, at 0 K", "program": "dft", "known_error": "In our tests of r²SCAN on three strongly magnetic metals, the net moment's fall with pressure was within 12% of the measured one in two of them, but three times too small in YFe₂, and in 29 crystals whose d ln m/d ln V was 1 or more, another meta-GGA found no magnetic order in half, and typically differed by a factor of two in the rest."}, "notes": ["The remaining notes are on the crystal's structure and ground state.", "r²SCAN puts Eu's filled 4f levels too high, which narrows the gap of a compound of divalent Eu or closes it, and its volume can be 5% too small.", "A non-collinear magnetic order, of which none was calculated, may be lower.", "r²SCAN can choose the wrong magnetic order in a metal."], "caution": "The crystal's structure or ground state is in some doubt; see the notes after the results.", "values": {"log_moment_slope_with_log_volume": 0.03, "hydrostatic_bulk_modulus_GPa": 85.2}, "structure": {"cell": {"a": 7.412}, "sites": [["Eu", "6b", 0, 0.5, 0.5], ["Ni", "8c", 0.121, 0.121, 0.121], ["Ga", "8c", 0.3038, 0.3038, 0.3038]], "relaxed_in": "r²SCAN", "starting_structure": "a measured one from the Crystallography Open Database"}, "ground_state": {"method": "r²SCAN", "program": "dft", "energy_above_hull_meV_per_atom": 0, "magnetic_order": "antiferromagnetic", "kind_of_order_is_decided_in_this_method": false}, "notes_on_the_results": {"notes": ["With 2% less and more volume (steps of 0.02 in ln V), and the shape and atoms relaxed, in the same magnetic order, the pressure changes by +1.78 and −1.63 GPa, which is a bulk modulus of 85.2 GPa.", "The integral of the spin density's size, which is 1.95 μB per atom, changes by −0.07% when squeezed and by +0.07% when stretched, so d ln m/d ln V is 0.03.", "The remaining notes are on the crystal's structure and ground state.", "The magnetic order is undecided, since the lowest states are too close to rank with confidence."]}, "run_times": {"this_property": ["r²SCAN relaxation in a fixed cell, 5 runs (22 atoms, 256 k-points, spin-polarised): from 78 s (2 steps) to 2.0 min (3 steps) on 16 vCPUs (AMD EPYC), summing to 8.4 min."]}}